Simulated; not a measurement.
{"formula": "K3Zn2F7", "space_group": "I4/mmm", "property": "lattice thermal conductivity", "of": {"temperature_K": 600}, "method": {"name": "the phonons' Boltzmann equation with three-phonon, four-phonon and isotope scattering, and wave-like tunnelling between branches, on forces from r²SCAN", "program": "The DFT code, phono3py 4.13 and FourPhonon 1.3, with our own scripts for the force constants", "known_error": "In our tests near 300 K, some in PBEsol, crystals that were too anharmonic for this method or had imaginary modes came out at 0.3 to 4 times the measured value."}, "notes": ["An element's sites are numbered in the order in which the structure lists them.", "Wavevectors q are in the reciprocal axes of the conventional cell.", "The remaining notes are on the crystal's structure and ground state.", "The gap of a halide in r²SCAN is typically 25 to 35% too narrow, by our tests."], "caution": "Some of these results are doubtful; see the notes after them.", "structure": {"cell": {"a": 4.05, "c": 21.085}, "sites": [["K", "2a", 0, 0, 0], ["K", "4e", 0, 0, 0.1844], ["Zn", "4e", 0, 0, 0.4035], ["F", "2b", 0, 0, 0.5], ["F", "4e", 0, 0, 0.3083], ["F", "8g", 0, 0.5, 0.0949]], "relaxed_in": "r²SCAN", "starting_structure": "a measured one from the Crystallography Open Database"}, "values": {"conductivity_W_per_m_K": null}, "ground_state": {"method": "r²SCAN", "program": "dft", "energy_above_hull_meV_per_atom": 0, "magnetic_order": "none"}, "notes_on_the_results": {"notes": ["The conductivity isn't settled, since in displacements as large as thermal motion's at 600 K the cubic forces are 34.9% of the harmonic ones, and we trust force constants of the lattice at rest only up to 30%. The fitted force constants give no imaginary phonon.", "Its phonons' widths are on average 18.7% of their frequencies, counting none as over 100%, where we trust this perturbation theory only up to 8%. Without four-phonon scattering, whose calculated rates are unsure once they are so high, the mean width would be 8.4%. The solution itself came to 1.19 W/(m K), as a mean over directions. That and the figures below may be far off, and count as no values. In our tests, crystals that were too anharmonic mostly came out at 0.4 to 0.9 times their measured conductivities, but CuI at 4 times. The force constants were fitted to the forces in 76 randomly displaced supercells, with Born charges found by perturbation theory with r²SCAN.", "By direction, the solution came to 1.29 W/(m K) in the plane of a and b, and 0.99 along c.", "The heat capacity is 2.80 MJ/(m³ K). In displacements as large as classical thermal motion's, the cubic forces are 35% of the harmonic ones. The strongest bonds set that figure, which says little of a loosely held atom. Over all the modes, most of which carry little heat, the phonons' widths are on average 18.7% of their frequencies, and would be 8.4% without four-phonon scattering. Four-phonon collisions make 29% of the scattering of those that carry the heat.", "Half of the heat is carried by phonons below 63 cm⁻¹, and nine tenths below 323, in a spectrum that reaches 523. Half is carried by free paths of over 3.1 nm, in modes that hold 1.2% of the heat capacity. Half is carried by phonons that are faster than 2.5 km/s, and half by those that live longer than 1.1 ps. These medians follow whichever modes still carry the heat, so more scattering can raise them.", "By frequency, in steps of 50 cm⁻¹ from zero, the shares of the heat are 39, 28, 7, 6, 7, 2, 3 and 4%, with 3% above 400. By branch, counted from the lowest at each wavevector, the first 6 carry 20, 19, 19, 6, 4 and 1%, and the other 30 together 31%.", "These are the 8 modes with the largest shares of the heat on this mesh of 726 wavevectors, each with its number of equivalent wavevectors, its frequency, speed and lifetime, and their joint share: branch 3 at q = (1/11, 0, 1/3), ×8, 47 cm⁻¹, 4.9 km/s, 3.6 ps, 5.6%; branch 3 at q = (1/11, 0, 0), ×4, 40 cm⁻¹, 5.2 km/s, 3.5 ps, 4.1%; branch 1 at q = (1/11, 0, 0), ×4, 19 cm⁻¹, 2.6 km/s, 10 ps, 2.9%; branch 2 at q = (0, 0, 1/3), ×2, 13 cm⁻¹, 2.4 km/s, 31 ps, 2.3%; branch 1 at q = (0, 0, 1/3), ×2, 13 cm⁻¹, 2.4 km/s, 31 ps, 2.3%; branch 3 at q = (0, 0, 1/3), ×2, 28 cm⁻¹, 5.3 km/s, 6.2 ps, 2.2%; branch 2 at q = (1/11, 0, 1/3), ×8, 26 cm⁻¹, 2.9 km/s, 3.4 ps, 1.9%; branch 3 at q = (1/11, 1/11, 1/3), ×8, 59 cm⁻¹, 4.5 km/s, 1.5 ps, 1.8%. The modes nearest Γ also stand for the longer waves that the mesh misses, so their shares, and those of the lowest frequencies, depend on the mesh. The four-phonon rates are sampled at random, so the lifetime and share of a mode that is scattered mostly that way can be far off.", "It would be 33% higher without four-phonon scattering, the same with one isotope of each element, and the same by relaxation times, which treat every collision as resisting the flow. Tunnelling between modes gives 44% of it, or 0.53 W/(m K), which is left out of the shares of the heat above. Our own correction for the longest sound waves, which phono3py's mesh samples poorly, gives 6% of the conductivity. In grains of 100 nm, whose walls scatter every phonon, it is 1.14 W/(m K), or 96% as much. That includes 0.53 W/(m K) of tunnelling, which was calculated again with the walls' scattering added to the modes' widths. Of the heat in those grains, tunnelling aside, half is carried below 71 cm⁻¹ and nine tenths below 340, and the lowest three branches carry 55%. With tunnelling, the conductivity within such a grain is 1.24 W/(m K) along a, 1.24 along b and 0.92 along c. Tunnelling isn't calculated again for the mean values without four-phonon scattering and with one isotope of each element, but is held at 0.53 W/(m K).", "By the fitted force constants, the lowest optical mode at Γ is 65 cm⁻¹, moving the atoms mostly perpendicular to c, with 37% of its kinetic energy on Zn, 32% on F (23% on F3) and 31% on K (31% on K2); and the lowest mode of the waves that double the cell, at the zone-boundary point q = (0, 0, 1), is 31 cm⁻¹, moving the atoms mostly perpendicular to c, with 37% of its kinetic energy on Zn, 35% on F (22% on F3) and 27% on K (14% on K2 and 13% on K1). Under 40 cm⁻¹ the fit can be off by tens of cm⁻¹, and can hide a weak instability. A mode can be low because its atoms are heavy, so these shares needn't show which atom is held most loosely.", "At 600 K its phonons are strongly damped. Heat then also shifts their frequencies, which is left out, and can change the value by a third or more.", "A separate calculation of its harmonic spectrum, by frozen waves, found no imaginary mode at its own wavevectors."]}, "run_times": {"this_property": ["Drawing of randomly displaced supercells: 1 s on 4 vCPUs (Intel Xeon).", "r²SCAN single point, 38 runs: from 10 s (36 atoms, 6 k-points) to 25 s (48 atoms, 2×2×2 k-mesh) on 4 vCPUs, summing to 11 min.", "r²SCAN single point, 42 runs: from 8 s (60 atoms, 6 k-points) to 17 s (60 atoms, 10 k-points) on 16 vCPUs (AMD EPYC), summing to 7.4 min.", "r²SCAN DFPT permittivity and Born charges with their ground state (12 atoms, 64 k-points, further k-points of its own for the field's response): 8 s on 16 vCPUs (AMD EPYC).", "phono3py and FourPhonon, phonon Boltzmann transport with three-phonon scattering and randomly sampled four-phonon processes, after a fit of force constants to given forces (12 atoms, 726 three-phonon q-points): 4.0 min on 16 vCPUs (Intel Xeon).", "Together these used 3.9 vCPU-hours."]}}